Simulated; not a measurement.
{"formula": "UCo4Sn", "space_group": "F-43m", "property": "plasma frequency and Fermi velocity", "method": {"name": "r²SCAN", "program": "The DFT code and BoltzTraP2 26.3.1", "known_error": "In our tests on 28 metals, its plasma frequencies missed the measured ones by 13% in the median and were mostly too high, most of all in the magnets Fe and FeSn, at 1.7 and 2.6 times the measured."}, "notes": ["BoltzTraP2 interpolated the bands from 220 irreducible k-points. The sums over the Fermi surface are at 300 K, without spin–orbit coupling. The plasma frequency is Drude's, unscreened. All electrons are taken to have one mean free path λ, which isn't calculated. Correlations that make electrons heavier are left out.", "In reality an actinide's 5f bands are much changed by spin–orbit coupling and by correlation, which are left out, so these figures are only a rough guide wherever those bands reach the Fermi level.", "These are the figures of the magnetic order that is given, and can change much with that order.", "The remaining notes are on the crystal's structure and ground state.", "r²SCAN puts the magnetic metals Cr, Fe and Co too low in energy beside many of their compounds, so one that has been made can seem unstable, most of all where that element is among its competing phases.", "A partly filled 5f shell has several states in r²SCAN, and a calculation can end in one that is up to 0.1 eV per atom above the lowest, with another gap and another ranking of the magnetic orders. In our tests, r²SCAN's volumes for metals with moments on uranium ran from 4% too small to 7% too large.", "DFT can miss strong correlation in the 5f bands of uranium, so the real states at the Fermi level may be quite different.", "r²SCAN can give a metal moments that are too large, or that the real one lacks, and can choose the wrong order."], "caution": "The crystal's structure or ground state is in some doubt; see the notes after the results.", "structure": {"cell": {"a": 7.051}, "sites": [["U", "4a", 0, 0, 0], ["Co", "16e", 0.6255, 0.6255, 0.6255], ["Sn", "4c", 0.25, 0.25, 0.25]], "relaxed_in": "r²SCAN", "starting_structure": "a calculated one from the Materials Project"}, "values": {"plasma_frequency_eV": 1.21, "rms_fermi_velocity_1e5_m_per_s": 0.8, "resistivity_times_mean_free_path_1e-16_ohm_m2": 31.2, "spin_polarisation_of_current_percent": -70}, "ground_state": {"method": "r²SCAN", "program": "dft", "energy_above_hull_meV_per_atom": 98, "magnetic_order": "ferrimagnetic"}, "notes_on_the_results": {"notes": ["The mean plasma frequency is 0.47 eV for the majority spin and 1.12 eV for the minority spin, which add in squares. In these sums the two spins have 0.08 and 1.20 states per eV and atom, with root-mean-square velocities of 1.22 and 0.76 × 10⁵ m/s. With one relaxation time, the current's spin polarisation is 70%, in favour of the minority spin.", "The remaining notes are on the crystal's structure and ground state.", "The ground state's moments on uranium are the spins alone, without the orbital moments that spin–orbit coupling brings. The real moments on uranium, and their order, may be quite different, and in many such metals they vanish."]}, "run_times": {"this_property": ["r²SCAN single point with band energies, 2 runs (6 atoms, 1,024 k-points, spin-polarised): 55 s (bands at 45 k-points) and 64 s (bands at 84 k-points) on 4 vCPUs (AMD EPYC).", "r²SCAN single point with band energies, 3 runs (6 atoms, 1,024 k-points, spin-polarised): from 23 s (bands at 220 k-points) to 38 s (bands at 320 k-points) on 16 vCPUs (AMD EPYC), summing to 94 s.", "BoltzTraP2, band interpolation and Boltzmann transport, 3 runs (6 atoms): from 10 s (12 bands, 45 irreducible k-points) to 12 s (13 bands, 220 irreducible k-points) on 4 vCPUs (AMD EPYC), summing to 33 s.", "Together these used 35 vCPU-minutes."]}}